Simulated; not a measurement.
{"formula": "Pd2Zn3In", "space_group": "P6/mmm", "property": "Bader charges", "method": {"name": "r²SCAN, with Bader's analysis of the density", "program": "our DFT code", "known_error": "In our tests on over 100 crystals, our DFT code's and VASP's mean charges of an element differed by 0.01 e in the median, and by about 0.3 e at most, in perchlorates, where our DFT code's match a calculation with all the electrons."}, "notes": ["A Bader charge is not an oxidation state: in a salt it's usually smaller, and in an alloy it also counts how the atoms share the space.", "Our own script averages the atoms' charges, and gives any maximum of the density on a bond between two like atoms of a non-metal or metalloid to those atoms.", "Electrons between the atoms, as in an electride, count as an atom's unless the density has a maximum there."], "structure": {"cell": {"a": 5.077, "c": 4.338}, "sites": [["Pd", "2c", "1/3", "2/3", 0], ["Zn", "3g", 0.5, 0, 0.5], ["In", "1a", 0, 0, 0]], "relaxed_in": "r²SCAN", "starting_structure": "a calculated one from the Alexandria database"}, "values": {"mean_charges_e": {"Pd": -0.6, "Zn": 0.21, "In": 0.56}, "mean_basin_volumes_Å3": {"Pd": 17.7, "Zn": 13.7, "In": 20.4}}, "ground_state": {"method": "r²SCAN", "program": "our DFT code", "energy_above_hull_meV_per_atom": 100, "magnetic_order": "none"}, "run_times": {"this_property": ["Our DFT code, r²SCAN single point with Bader charges (6 atoms, 1,200 k-points): 15 s on 4 vCPUs (AMD EPYC)."]}}